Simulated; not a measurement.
{"formula": "AgAu2", "space_group": "Pnma", "property": "orbital make-up of the electronic states", "method": {"name": "r²SCAN, with Löwdin's projections of the states", "program": "our DFT code", "known_error": "In our tests on 61 crystals, our DFT code and VASP agreed within 0.05 eV on a centre and 1 point on a share nine times in ten, but another choice of orbitals often changes a share by 10 to 60% of itself, and typically moves a centre by 0.1 eV, or by 0.3 for an early metal's d and 0.7 for a metal's p."}, "notes": ["Our DFT code projects the states on free atoms' orbitals, made orthogonal by Löwdin's method, and our own script averages over energy, so counts and shares are approximate.", "A shell's centre is the mean energy of the middle 80% of its filled states, over all its element's atoms, and its marks are the means around their 10% and 90% points. Its count includes its share of the bonds, so a formally empty shell has one too.", "Energies are from the Fermi level, and states are counted down to −12 eV. A shell may have gaps between its marks, so its centre is a mean and needn't be a level. Weight in a distant band can pull a mark far out, and the centre too.", "Densities of states are of both spins, and are converged to about 5%, except beside narrow peaks and in dips. Those at the Fermi level are averaged over about 0.1 eV, so beside a steep edge they take in its tail.", "These states are calculated without spin–orbit coupling, which would split Au 5d."], "caution": "Some of these results are doubtful; see the notes after them.", "structure": {"cell": {"a": 5.792, "b": 4.123, "c": 8.762}, "sites": [["Ag", "4c", 0.1249, 0.25, 0.0824], ["Au", "4c", 0.1248, 0.25, 0.4163], ["Au", "4c", 0.1267, 0.25, 0.7513]], "relaxed_in": "r²SCAN", "starting_structure": "a calculated one from the Alexandria database"}, "values": {"filled_shells": {"Ag 4d": {"electrons_per_atom": 9.9, "centre_eV": -4.59, "lower_mark_eV": -6.3, "upper_mark_eV": -2.8}, "Au 5d": {"electrons_per_atom": 9.8, "centre_eV": -4.28, "lower_mark_eV": -6.3, "upper_mark_eV": -2.5}}, "states_at_the_fermi_level_per_eV_per_atom": 0.25, "mean_states_per_eV_per_atom_in_ranges_from_the_fermi_level": {"−1.5 to 0 eV": 0.25, "−0.3 to 0 eV": 0.25, "0 to 0.3 eV": 0.26, "0 to 1.5 eV": 0.25}, "shares_at_the_fermi_level_percent": {"Au 5d": 20, "Ag 4d": 6, "the rest": 74}, "states_at_the_fermi_level_per_eV_per_atom_of_its_element": {"Ag 4d": 0.046, "Au 5d": 0.076}}, "ground_state": {"method": "r²SCAN", "program": "our DFT code", "energy_above_hull_meV_per_atom": 1, "magnetic_order": "none"}, "notes_on_the_results": {"notes": ["Within 1.5 eV of the Fermi level the density of states, per eV and atom and averaged over about 0.1 eV, is highest (0.28) at −0.45 eV. Within 1.5 eV of the Fermi level it is lowest (0.19) at −1.15 eV.", "The rest of the states lies in shells that aren't named, such as most elements' outer s, or in no orbital, as between the atoms. At the Fermi level it is so large that the named shells are a poor description. Most metals' empty p shells aren't projected on, so their neighbours' counts and shares take in part of that weight."]}, "run_times": {"this_property": ["Our DFT code, r²SCAN single point with density of states (12 atoms, 216 k-points, 1,536-point k-mesh for the density of states): 66 s on 16 vCPUs (AMD EPYC)."]}}